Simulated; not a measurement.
{"formula": "Mn2RuIr9", "space_group": "P4/mmm", "property": "Mössbauer parameters", "of": {"nucleus": "99Ru"}, "method": {"name": "r²SCAN", "program": "dft", "known_error": "In our tests its isomer shifts missed 11 measured ones by 0.06 mm/s on average, of a range of 1.9."}, "notes": ["The parameters are for atoms at rest. Velocities are for the γ ray of 89.4 keV. The coupling is eQVzz, for the excited level's tabulated quadrupole moment Q of +231 mb (Stone, IAEA, INDC(NDS)-0833, 2021).", "The hyperfine field rests on the calculated magnetic order, leaves out its orbital and dipolar parts, which can be as large, and isn't given as a value. In our tests on two oxides, with parallel spins, it was 0.9 and 2.9 times the measured one.", "The isomer shift is against Ru metal, from the density at the nucleus by a straight line that is fitted to the measured shifts of 11 sites. Four of those are complex ions, which we calculated in salts of our own choice. We haven't compared this nucleus's calculated couplings with measured ones.", "Spin–orbit coupling is left out, which can move the gradients at and beside Ir. In our tests it moved some heavy elements' by next to nothing, and Bi's in Bi₂Se₃ by over half.", "The gradients are those of the magnetic state, whose order, uneven filling of the orbitals or slight distortion can give a site a gradient or an asymmetry that the structure's symmetry forbids.", "The remaining notes are on the crystal's structure and ground state.", "r²SCAN can give a metal moments that are too large, or that the real one lacks, and can choose the wrong order."], "caution": "Some of these results are doubtful; see the notes after them.", "values": {"sites": {"Ru": {"isomer_shift_mm_per_s": -0.17, "quadrupole_coupling_mm_per_s": -0.02, "contact_hyperfine_field_T": null}}}, "structure": {"cell": {"a": 3.819, "c": 11.497}, "sites": [["Mn", "2g", 0, 0, 0.3354], ["Ru", "1a", 0, 0, 0], ["Ir", "1c", 0.5, 0.5, 0], ["Ir", "2e", 0, 0.5, 0.5], ["Ir", "2h", 0.5, 0.5, 0.333], ["Ir", "4i", 0, 0.5, 0.165]], "relaxed_in": "r²SCAN", "starting_structure": "a calculated one from the Alexandria database"}, "ground_state": {"method": "r²SCAN", "program": "dft", "energy_above_hull_meV_per_atom": 4, "magnetic_order": "antiferromagnetic"}, "notes_on_the_results": {"notes": ["At Ru, a coarser mesh of k-points changes the quadrupole coupling by 0.01 mm/s.", "So its gradient, in 10²¹ V/m², isn't given as a value: Vzz = −0.27 along c and η = 0.", "At Ru the calculation gives a contact hyperfine field of zero.", "By Löwdin's projections, Ru's d orbitals hold 7.20 electrons, and dxy + dx²−y² − (dxz + dyz)/2 − dz² is +0.02, with z along the axis of Vzz. These counts move charge from anions to cations, so they compare only between sites with like neighbours, and to about 0.03 electron. A positive imbalance makes Vzz more positive, but uneven p orbitals, which aren't counted, often outweigh it."]}, "run_times": {"this_property": ["r²SCAN single point with electric field gradients, 2 runs (12 atoms, spin-polarised): 43 s (486 k-points) and 79 s (1,152 k-points) on 16 vCPUs (AMD EPYC).", "r²SCAN single point (12 atoms, 486 k-points, spin-polarised): 48 s on 16 vCPUs (AMD EPYC).", "Together these used 45 vCPU-minutes."]}}